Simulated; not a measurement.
{"formula": "KLi2PbF8", "space_group": "P-1", "property": "magnetic ordering temperature, exchange couplings and magnons", "method": {"name": "r²SCAN linear response, with a classical Monte Carlo", "program": "The DFT code and UppASD 6.0.2", "known_error": "Our tests had too few crystals with such spins to give its error."}, "notes": ["These values belong to the calculated collinear order, which may well not be the real one, and another order would have others.", "The spins are turned slightly, with all the electrons free to relax, and the energy is mapped on E = −Σ J e·e over pairs of unit vectors, so a positive J favours parallel spins.", "The response is on a k-mesh of 108 points, with 132 empty bands and a smearing of 0.05 eV.", "The Curie–Weiss temperature is much rougher than an ordering temperature, and can have the wrong sign where couplings compete.", "With the same couplings, quantum spins S would have mean-field and Curie–Weiss temperatures (S + 1)/S times as large as these classical ones.", "An element's sites are numbered as they come in the structure.", "The values leave out spin–orbit coupling.", "The remaining notes are on the crystal's structure and ground state.", "Where the moments lie on non-metals, the gap in r²SCAN can be far narrower than a hybrid functional's.", "r²SCAN can choose the wrong magnetic order, or give one to a crystal that really has none."], "caution": "Some of these results are doubtful; see the notes after them.", "structure": {"cell": {"a": 4.751, "b": 4.731, "c": 7.652, "alpha": 92.48, "beta": 91.02, "gamma": 92.49}, "sites": [["K", "1a", 0, 0, 0], ["Li", "2i", 0.476, 0.5088, 0.2979], ["Pb", "1b", 0, 0, 0.5], ["F", "2i", 0.2357, 0.1703, 0.3028], ["F", "2i", 0.2276, 0.2026, 0.7065], ["F", "2i", 0.2795, 0.6715, 0.5026], ["F", "2i", 0.3325, 0.5604, 0.0606]], "relaxed_in": "r²SCAN", "starting_structure": "a calculated one from the Alexandria database"}, "values": {"curie_temperature_K": null}, "ground_state": {"method": "r²SCAN", "program": "dft", "energy_above_hull_meV_per_atom": 52, "magnetic_order": "ferromagnetic", "kind_of_order_is_decided_in_this_method": false}, "notes_on_the_results": {"notes": ["None of the figures below is given as a value, since its spins lie on molecules or small clusters, whose atoms turn together, and the model takes each atom for a spin of its own.", "In this calculation it is an insulator. Its spins are F4 0.50 μB, with what they induce around them.", "The chief couplings in meV, each with the first atom's number of such neighbours: F4–F4 +359.3 (1 at 1.95 Å), +0.9 (1 at 3.30 Å), −0.25 (2 at 4.75 Å), +0.11 (1 at 5.43 Å), −0.01 (2 at 8.48 Å).", "All of one atom's couplings add up to: F4 +360 meV. The model fades them out between 7 and 14 Å, and each sum is of the faded ones, though the chief couplings are given whole.", "This order isn't quite stable in the model, but cooling it in UppASD finds nothing that is lower by a thousandth of its energy.", "In a classical Monte Carlo (UppASD) it is disordered even at a twenty-fifth of the 1390 K of mean field, so no ordering temperature or magnons are given. Its couplings of over a twentieth of the strongest join the spins only into small groups. The Curie–Weiss temperature is +1390 K for these classical spins.", "The remaining notes are on the crystal's structure and ground state.", "The magnetic order is undecided, since the lowest states are too close to rank with confidence.", "The gap depends on the order: in r²SCAN and on the same k-points, another state, with opposed spins and no net moment, has a gap that is 0.05 eV wider."]}, "run_times": {"this_property": ["r²SCAN single point (12 atoms, 90 k-points, spin-polarised, light settings): 9 s on 16 vCPUs (Intel Xeon).", "r²SCAN single point with exchange couplings (12 atoms, 108 k-points, spin-polarised): 1.9 min on 16 vCPUs (Intel Xeon).", "UppASD, classical Heisenberg Monte Carlo temperature scan with the model's ground state and spin waves (2 spins and 131 couplings per cell, supercells of some thousands of spins): 9 s on 16 vCPUs (AMD EPYC).", "Together these used 36 vCPU-minutes."]}}